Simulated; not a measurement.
{"formula": "AgBiSCl2", "space_group": "Cmcm", "property": "point defect", "of": {"defect": "Sm on Bi's site"}, "method": {"name": "HSE06 supercell at one k-point, with the atoms held where r²SCAN left them after a search in PBEsol, and corrected for its size, with the 4f electrons of Sm held in the core, as many as Sm³⁺ has", "program": "VASP 6.6.1, with our DFT code for the band gap and the permittivities, and pydefect 0.10.1 for the correction", "known_error": "This sort of defect wasn't checked systematically, but donors' levels deeper than 0.1 eV were 0.3 eV from measured ones on average, and anion vacancies' 0.5 eV; any level at which the 4f shell of Sm gains or loses an electron is missing, and so is any charge that needs one; it binds localised holes less deeply than our study in r²SCAN, by up to 2 eV in the widest gaps."}, "notes": ["An electron that might trap itself beside it wasn't sought.", "The remaining notes are on the crystal's structure and ground state.", "r²SCAN puts Cu's and Ag's filled d levels too high, so such a compound's gap is typically 1 to 2 eV too narrow, and can close.", "With spin–orbit coupling a gap in r²SCAN is usually too narrow, so it needn't be nearer the real one than the gap without."], "caution": "Some of these results are doubtful; see the notes after them.", "structure": {"cell": {"a": 4.022, "b": 13.846, "c": 8.741}, "sites": [["Ag", "4a", 0, 0, 0], ["Bi", "4c", 0, 0.2911, 0.25], ["S", "4c", 0, 0.9186, 0.25], ["Cl", "8f", 0, 0.3427, 0.5614]], "relaxed_in": "r²SCAN", "starting_structure": "a measured one from the Crystallography Open Database"}, "values": {"stable_charges": null, "transition_levels": null}, "ground_state": {"method": "r²SCAN", "program": "our DFT code", "energy_above_hull_meV_per_atom": 0, "magnetic_order": "none"}, "notes_on_the_results": {"notes": ["Charges from +2 to −2 were calculated, in a supercell of 50 atoms whose images lie 11.3 Å apart. There, at one mean-value k-point, away from Γ, VASP relaxed 18 defect structures with PBEsol, and then, with r²SCAN, the best at each charge that the defect held. A relaxation stops, often at its first step in the second functional, once it is predicted to gain under 4 meV more in the first or 8 meV in the second, and that gain is counted. One that runs out of steps may have up to 50 meV left. The size correction (after Kumagai and Oba) uses a static permittivity taken as 14 to 166 by axis. In our DFT code's perturbation theory with r²SCAN a polar vibration is too near zero in frequency to fix the permittivity, and that vibration is taken as real and very soft.", "VASP then ran HSE06 on six of the defect's structures and on the perfect cell, with the atoms held. Those are the states that were stable in r²SCAN or might become so, and the hybrid hasn't tested any other charge. The valence-band top is the perfect cell's highest level, moved by r²SCAN's step from its k-point to the true top, and the gap of 2.0 eV is HSE06's by our DFT code. These values leave out spin–orbit coupling, which narrows the ground state's gap by 0.39 eV.", "Its levels in HSE06 aren't settled, since the study in r²SCAN, with self-interaction taken out, traps a hole on it, and the hybrid binds it less than that study does, and by under 0.6 eV if at all, on a structure from that study.", "Counting from the valence-band top, the study from r²SCAN's energies, in the same gap, has (+1/0) at 0.38 eV. That study's energy at a charge of +1 isn't plain r²SCAN's, whose self-interaction tends to spread a carrier. The trapped hole's energy is taken from its orbital, as calculated in the same structure without that carrier.", "These further numbers aren't settled. By HSE06's own states, at +2, +1, 0, −1 and −2, (+1/0) lies 0.21 eV above the valence-band top."]}, "run_times": {"this_property": ["Our DFT code, r²SCAN single point, 2 runs (10 atoms): 8 s (40 k-points) and 18 s (162 k-points) on 4 vCPUs (AMD EPYC).", "Our DFT code, HSE06 single point with band energies (10 atoms, 81 k-points, bands at 2 k-points): 68 s on 16 vCPUs (AMD EPYC).", "Our DFT code, r²SCAN single point with band energies (10 atoms, 96 k-points, bands at 4 k-points): 12 s on 4 vCPUs (Intel Xeon).", "Our DFT code, r²SCAN DFPT Γ-point phonons, permittivity and Born charges with their ground state (10 atoms, 120 k-points, further k-points of its own for the field's response): 61 s on 16 vCPUs (AMD EPYC).", "Our DFT code, r²SCAN DFPT Γ-point phonons with their ground state (10 atoms, 400 k-points): 73 s on 16 vCPUs (AMD EPYC).", "pydefect, finite-size charge corrections, 30 runs: 2 to 5 s each on 4 vCPUs, summing to 78 s.", "Its runs, timed or not, include those on the perfect crystal, and the semilocal search for the defect's structures."]}}